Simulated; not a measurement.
{"formula": "MoO3", "space_group": "Pc", "property": "Raman spectrum", "method": {"name": "harmonic modes at Γ, from force constants by displacements in r²SCAN+rVV10, and Born charges and Raman tensors by perturbation theory in r²SCAN, with Placzek's formula for a powder's areas at 532 nm and 300 K, off resonance", "program": "The DFT code, with our own scripts for the modes, their symmetries and their areas", "known_error": "In our tests on 40 insulators, half of 110 measured Raman lines were met within 1.4%, and nine in ten within 7%; the line of largest area was the one that is measured strongest in 8 of 10 crystals (whose spectra we took from memory), and no efficiency was set against a measured one."}, "notes": ["Strongest means of largest area. Widths aren't calculated, and a narrow line may stand taller.", "Only a few kinds of bond are examined in naming a mode's motion, so it may also stretch others.", "Polar modes are given at their transverse frequencies, with only the Raman area that is scattered within about 15 cm⁻¹ of those. Their longitudinal and oblique waves scatter at other frequencies, and are left out of the lines, the total and the shares.", "Stability away from Γ wasn't calculated.", "The remaining notes are on the crystal's structure and ground state.", "The gap in r²SCAN+rVV10 is typically 20 to 30% too narrow, by our tests."], "caution": "Some of these results are doubtful; see the notes after them.", "values": {"lines_allowed_by_symmetry": 45, "strongest_line_cm-1": 796, "strongest_line_percent_of_area": 16, "strongest_line_efficiency_1e-9_per_cm_per_sr": 2900, "total_efficiency_1e-9_per_cm_per_sr": 18000, "lines": [{"frequency_cm-1": 83, "symmetry": "A′", "area_percent_of_strongest": "<1", "kinetic_energy_and_motion": "Mo 73%, O 27%"}, {"frequency_cm-1": 84, "symmetry": "A″", "area_percent_of_strongest": 5, "kinetic_energy_and_motion": "Mo 66%, O 34%"}, {"frequency_cm-1": 94, "symmetry": "A″", "area_percent_of_strongest": 38, "kinetic_energy_and_motion": "O 81%, Mo 19%"}, {"frequency_cm-1": 94, "symmetry": "A′", "area_percent_of_strongest": 40, "kinetic_energy_and_motion": "O 93%"}, {"frequency_cm-1": 130, "symmetry": "A″", "area_percent_of_strongest": "<1", "kinetic_energy_and_motion": "Mo 86%"}, {"frequency_cm-1": 144, "symmetry": "A′", "area_percent_of_strongest": 1, "kinetic_energy_and_motion": "O 85%"}, {"frequency_cm-1": 189, "symmetry": "A′", "area_percent_of_strongest": 17, "kinetic_energy_and_motion": "O 70%, Mo 30%"}, {"frequency_cm-1": 203, "symmetry": "A′", "area_percent_of_strongest": 4, "kinetic_energy_and_motion": "O 69%, Mo 31%"}, {"frequency_cm-1": 206, "symmetry": "A″", "area_percent_of_strongest": "<1", "kinetic_energy_and_motion": "O 69%, Mo 31%"}, {"frequency_cm-1": 218, "symmetry": "A″", "area_percent_of_strongest": 2, "kinetic_energy_and_motion": "O 59%, Mo 41%"}, {"frequency_cm-1": 222, "symmetry": "A′", "area_percent_of_strongest": "<1", "kinetic_energy_and_motion": "Mo 55%, O 45%"}, {"frequency_cm-1": 238, "symmetry": "A′", "area_percent_of_strongest": 4, "kinetic_energy_and_motion": "Mo 51%, O 49%"}, {"frequency_cm-1": 240, "symmetry": "A″", "area_percent_of_strongest": "<1", "kinetic_energy_and_motion": "O 74%, Mo 26%"}, {"frequency_cm-1": 265, "symmetry": "A″", "area_percent_of_strongest": 10, "kinetic_energy_and_motion": "O 60%, Mo 40%"}, {"frequency_cm-1": 282, "symmetry": "A″", "area_percent_of_strongest": "<1", "kinetic_energy_and_motion": "O 95%"}, {"frequency_cm-1": 288, "symmetry": "A′", "area_percent_of_strongest": 6, "kinetic_energy_and_motion": "O 95%"}, {"frequency_cm-1": 303, "symmetry": "A′", "area_percent_of_strongest": 16, "kinetic_energy_and_motion": "O 89%"}, {"frequency_cm-1": 304, "symmetry": "A″", "area_percent_of_strongest": 13, "kinetic_energy_and_motion": "O 89%"}, {"frequency_cm-1": 307, "symmetry": "A′", "area_percent_of_strongest": 9, "kinetic_energy_and_motion": "O 93%"}, {"frequency_cm-1": 324, "symmetry": "A′", "area_percent_of_strongest": 31, "kinetic_energy_and_motion": "O 81%, Mo 19%"}, {"frequency_cm-1": 332, "symmetry": "A″", "area_percent_of_strongest": 7, "kinetic_energy_and_motion": "O 86%"}, {"frequency_cm-1": 335, "symmetry": "A′", "area_percent_of_strongest": 30, "kinetic_energy_and_motion": "O 79%, Mo 21%"}, {"frequency_cm-1": 342, "symmetry": "A″", "area_percent_of_strongest": 25, "kinetic_energy_and_motion": "O 86%"}, {"frequency_cm-1": 348, "symmetry": "A′", "area_percent_of_strongest": 24, "kinetic_energy_and_motion": "O 78%, Mo 22%"}, {"frequency_cm-1": 348, "symmetry": "A″", "area_percent_of_strongest": 13, "kinetic_energy_and_motion": "O 87%"}, {"frequency_cm-1": 368, "symmetry": "A′", "area_percent_of_strongest": 2, "kinetic_energy_and_motion": "O 89%"}, {"frequency_cm-1": 385, "symmetry": "A″", "area_percent_of_strongest": 3, "kinetic_energy_and_motion": "Mo 58%, O 42%"}, {"frequency_cm-1": 411, "symmetry": "A″", "area_percent_of_strongest": "<1", "kinetic_energy_and_motion": "O 98%"}, {"frequency_cm-1": 412, "symmetry": "A″", "area_percent_of_strongest": 2, "kinetic_energy_and_motion": "O 54%, Mo 46%"}, {"frequency_cm-1": 416, "symmetry": "A″", "area_percent_of_strongest": 2, "kinetic_energy_and_motion": "O 99%"}, {"frequency_cm-1": 420, "symmetry": "A′", "area_percent_of_strongest": 4, "kinetic_energy_and_motion": "O 99%"}, {"frequency_cm-1": 436, "symmetry": "A″", "area_percent_of_strongest": "<1", "kinetic_energy_and_motion": "O 93%"}, {"frequency_cm-1": 437, "symmetry": "A′", "area_percent_of_strongest": "<1", "kinetic_energy_and_motion": "O 61%, Mo 39%"}, {"frequency_cm-1": 672, "symmetry": "A″", "area_percent_of_strongest": 23, "kinetic_energy_and_motion": "O 92%; stretches Mo–O"}, {"frequency_cm-1": 684, "symmetry": "A′", "area_percent_of_strongest": 57, "kinetic_energy_and_motion": "O 92%; stretches Mo–O"}, {"frequency_cm-1": 689, "symmetry": "A″", "area_percent_of_strongest": 62, "kinetic_energy_and_motion": "O 92%; stretches Mo–O"}, {"frequency_cm-1": 730, "symmetry": "A″", "area_percent_of_strongest": 1, "kinetic_energy_and_motion": "O 91%; stretches Mo–O"}, {"frequency_cm-1": 754, "symmetry": "A′", "area_percent_of_strongest": 28, "kinetic_energy_and_motion": "O 90%; stretches Mo–O"}, {"frequency_cm-1": 796, "symmetry": "A′", "area_percent_of_strongest": 100, "kinetic_energy_and_motion": "O 92%; stretches Mo–O"}, {"frequency_cm-1": 831, "symmetry": "A′", "area_percent_of_strongest": 8, "kinetic_energy_and_motion": "O 81%, Mo 19%; stretches Mo–O"}, {"frequency_cm-1": 832, "symmetry": "A″", "area_percent_of_strongest": 4, "kinetic_energy_and_motion": "O 80%, Mo 20%; stretches Mo–O"}, {"frequency_cm-1": 847, "symmetry": "A′", "area_percent_of_strongest": 20, "kinetic_energy_and_motion": "O 83%, Mo 17%; stretches Mo–O"}, {"frequency_cm-1": 972, "symmetry": "A′", "area_percent_of_strongest": "<1", "kinetic_energy_and_motion": "O 92%; stretches Mo–O"}, {"frequency_cm-1": 994, "symmetry": "A″", "area_percent_of_strongest": 1, "kinetic_energy_and_motion": "O 96%; stretches Mo–O"}, {"frequency_cm-1": 1018, "symmetry": "A″", "area_percent_of_strongest": "<1", "kinetic_energy_and_motion": "O 98%; stretches Mo–O"}], "optical_modes_by_where_symmetry_allows_them": {"Raman and infrared": "22A′ + 23A″"}, "mean_electronic_permittivity": 5.48}, "measured": ["Measured on MoO3 (Pnma): electronic permittivity 5.7.", "Measured on MoO3 (Pnma): electronic permittivity 5.31.", "Measured on MoO3 (Pnma): electronic permittivity 5 (300 K, average over directions)."], "structure": {"cell": {"a": 7.474, "b": 5.168, "c": 5.364, "beta": 90.73}, "sites": [["Mo", "2a", 0, 0.2684, 0], ["Mo", "2a", 0.4997, 0.2498, 0.0074], ["O", "2a", 0.0689, 0.452, 0.6666], ["O", "2a", -0.018, 0.0423, 0.2409], ["O", "2a", 0.2742, 0.1612, -0.0282], ["O", "2a", 0.5693, -0.0465, 0.7526], ["O", "2a", 0.4804, 0.548, 1.1624], ["O", "2a", 0.7732, 0.3379, 0.942]], "relaxed_in": "r²SCAN+rVV10", "starting_structure": "a calculated one from the Alexandria database"}, "ground_state": {"method": "r²SCAN+rVV10", "program": "dft", "energy_above_hull_meV_per_atom": 17, "magnetic_order": "none"}, "notes_on_the_results": {"notes": ["In the vibration at 796 cm⁻¹, with the largest move of an atom taken as 0.1 Å, the first-order changes of length include −0.05 to +0.11 Å for Mo–O (1.75 to 2.09 Å long, and changing most at 1.76).", "For the three strongest lines, the sites with at least 15% of the kinetic energy are: O4 (23%), O5 (22%), O6 (18%) and O1 (16%) in the A′ line at 796 cm⁻¹; O4 (44%) and O5 (42%) in the A″ line at 689 cm⁻¹; O3 (26%), O6 (26%) and O1 (18%) in the A′ line at 684 cm⁻¹. An element's sites are numbered in the structure's order.", "With a least direct gap of only 2.82 eV in r²SCAN+rVV10, the Raman strengths are rough, and in our test a gap of 1.2 eV gave ZnO the wrong strongest line. They grow fast as a gap narrows, so any error in the gap shows in them, and a laser of 2.33 eV that is near the real gap, or above it, gives other strengths, by resonance.", "The remaining notes are on the crystal's structure and ground state.", "The crystal's relaxation moved far from the starting structure.", "The crystal's strongest bonds, judged by their lengths, formed layers before its relaxation, and now form a three-dimensional network.", "The crystal lies 17 meV per atom above another structure of this formula, in space group P2_1/c."]}, "run_times": {"this_property": ["r²SCAN+rVV10 finite-difference Γ-point phonons with their ground state (16 atoms, 72 k-points): 2.9 min on 16 vCPUs (AMD EPYC).", "r²SCAN DFPT permittivity and Born charges with their ground state (16 atoms, 72 k-points, further k-points of its own for the field's response): 21 s on 16 vCPUs (AMD EPYC).", "r²SCAN DFPT Raman tensors and χ⁽²⁾ with their ground state (16 atoms, 75 k-points, further k-points of its own for the field's response): 1.7 min on 16 vCPUs (AMD EPYC).", "Together these used 79 vCPU-minutes."]}}